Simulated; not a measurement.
{"material": "amorphous SiO₂/largely crystalline HfO₂ with an oxide layer of 50% Ce and 50% Gd", "family": "dipole layers between amorphous silica and largely crystalline hafnia", "design": {"dopant": "Ce", "codopant": "Gd", "share": 50}, "added_cations_1e14_per_cm2": {"Ce": 3.63, "Gd": 3.63}, "method": "Learned potentials made this structure. NEP89 quenched the two films, and PET-MAD relaxed them, and then, with every mass set to 25 u, melted the middle of the stack at 5000 K, held it at 3200 K for 4.5 ps, cooled it to 1400 K in 9 ps and then to 100 K, and relaxed it. r²SCAN in VASP at 420 eV (PAW, Γ point, dipole correction) then relaxed it for up to 12 steps, towards 0.12 eV/Å. Atoms tagged 0 stayed where the potentials put them, and those tagged 2 moved as one body. A threshold shift is the vacuum step of a blank, which is the same stack with a layer of HfO₂, less this stack's. The learned potential is poor for open 4f shells, so it melted Y in place of Gd, and only the DFT relaxation tells the two apart. There Gd is trivalent, with its 4f electrons held in the core, so their levels are left out of the gap. Our DFT code has no PAW file of Eu, Gd or Yb with 4f in the core, so VASP calculated these cells. The undoped ones are our DFT code's.", "check_against_measurements": {"summary": "This method missed its check against measured shifts twice. At first, against the stack with no layer, only three of La, Al, Y, Mg and Sc had the right sign, where four were asked. The blank was brought in after that, and Ti, Ta, Sr and three lanthanides were tried, the last with Y standing in for them in the melt. Differences between layers were then 0.32 V off (root mean square), where 0.25 was allowed and predicting no change gives 0.44. Against the blank, ten of the 11 shifts were too negative, and two of the three measured as positive weren't reproduced. The most negative shift was about twice the largest reported for it, and for the four new elements with negative measured shifts, differences were no better than predicting none. So the check supports a large change's direction, and not its size. Most measured doses are unknown, and two values are inferred from abstracts. The other elements, and the gap, thickness and energy, are unchecked.", "properties": {"threshold shift": {"bar": "missed, with differences between layers 0.32 V off, where 0.25 was allowed and predicting no change gives 0.44, and two of three measured positive shifts not reproduced", "least_change_taken_as_resolved": "0.75 V"}}}, "limits": "There is no silicon channel, gate metal or fixed charge, and the layer was put at the interface by hand. The potentials have no explicit long-range electrostatics. PET-MAD's energies favour large dipoles more than r²SCAN's do, so it probably exaggerates differences between layers. The slab's free faces can set its gap. The melt's height is fixed by an assumed volume for each oxide, which the added thickness mostly repeats.", "zero_of_the_shifts": "The blank only adds HfO₂ to HfO₂, which should shift nothing, yet its vacuum step lies 0.26 ± 0.05 V from that of the stack with no layer, for an unknown cause. So the zero of these shifts is unsure by about that much, and those from the blank were mostly more negative than the measured ones.", "cells": 125, "threshold_shift_V": {"mean": -0.372, "standard_error": 0.061}, "added_thickness_angstrom": {"mean": 2.835, "standard_error": 0.023}, "slab_gap_r2SCAN_plus_HSE06_opening_eV": {"mean": 2.765, "standard_error": 0.06}, "energy_per_cation_from_crystalline_oxide_eV": {"mean": 0.133, "standard_error": 0.031}, "single_cells_shifts_V": [-0.19, -0.39, -0.56, -1.32, -0.81, 0.37, 0.65, -0.44, -0.37, -0.42, -1.94, -1.02, -0.04, -0.46, 0.64, -0.14, -1.92, -2.12, 0.71, -0.09, -0.54, -0.77, -0.87, 0.2, 0.25, -0.8, -0.52, -1.19, 0.44, -0.49, -0.3, -0.64, -1.0, -0.93, -0.83, -0.79, 0.57, 0.1, -1.07, -0.74, 0.02, -1.16, -0.28, -0.83, -0.48, 1.04, 0.38, 0.24, -0.66, 0.43, -0.37, -0.22, -0.13, 0.39, -0.73, -0.57, 0.15, 0.4, -0.65, 0.02, -0.52, -0.86, -1.14, -0.48, -0.63, -0.29, -1.74, -0.12, 0.71, 0.46, 0.55, -0.16, -0.14, -1.39, 0.99, -1.04, -1.18, 0.15, -0.36, -0.76, -1.51, -1.11, -0.44, -1.23, 0.29, 0.76, 0.07, 0.94, -0.33, -0.51, 0.92, -0.1, -0.37, -2.0, 0.07, -0.46, -1.15, -0.94, -1.91, -0.54, -0.76, 0.62, -0.23, -1.06, 0.32, -0.1, 0.25, -0.68, -0.33, -0.03, -1.27, -0.03, -0.74, -1.08, 0.44, -0.26, -0.25, -0.44, 0.28, 0.06, -0.44, -0.38, -0.47, 0.81, -0.46], "report": "Means over 125 cells, each ± its standard error. Learned potentials melted, quenched and relaxed them, and r²SCAN relaxed their middles further.\nLeft out: 3 because the gap was under 0.2 eV.\nThreshold shift from the blank: −0.37 ± 0.06 V. Single cells scatter by 0.68 V, with quartiles of −0.79, −0.39 and +0.07 V.\nThat is a dipole of −0.14 ± 0.02 D for each added cation, counted positive where the hafnia's side is positive.\nFrom the stack with no layer, the shift would be −0.12 ± 0.07 V. The check against measurements didn't settle which zero is better.\nFormal ionic charges on the same atoms, with no electronic screening, would give −1.29 ± 0.33 V from the blank.\nNo measured shift was compared for Ce.\nMeasured with Gd alone, in other stacks: about −0.35 V from a cap of unknown dose, though +0.11 V without the gate's silicon overlayer (Caraveo-Frescas et al., Applied Physics Letters, 2012).\nCe: effective coordination number 4.8, with Ce–O bonds of 2.22 Å. Of its oxygens, 39% also bind Si and 56% Hf. Its depths have a standard deviation of 2.3 Å.\nGd: effective coordination number 5.4, with Gd–O bonds of 2.29 Å. Of its oxygens, 45% also bind Si and 53% Hf. Its depths have a standard deviation of 2.0 Å.\nAgainst the stack with no layer, Si–O–Si bridges change by −2.9 ± 0.2 a cell, and oxygens on just one Si by +6.0 ± 0.4. Against the blank, whose HfO₂ itself opens about two bridges, they change by −0.9 ± 0.2 and +2.0 ± 0.4.\nThickness added to the stack with no layer: +2.84 ± 0.02 Å. The melt was held 2.88 Å taller, by an assumed 39.8 Å³ for each added cation with its oxygen, so this thickness mostly repeats an input.\nGap of the whole slab: 2.76 ± 0.06 eV, against 5.09 in the blank. It is r²SCAN's mean of 1.26 eV, plus the 1.50 eV that HSE06 adds in 4 of the cells.\nIn r²SCAN the highest filled state lies 92% on O, with 34% in the two unmelted outer layers. In r²SCAN the lowest empty state lies 99% on Ce, with 0% in the two unmelted outer layers. A state's shares are of its weight inside VASP's PAW spheres, and another division would give other shares.\nEnergy to take in a cation from CeO₂ (space group 225, relaxed in r²SCAN in VASP) and Gd₂O₃ (space group 206, relaxed in r²SCAN in VASP): +0.13 ± 0.03 eV. It includes what the fast quench leaves in the glass.\nThe learned potential is poor for open 4f shells, so it melted Y in place of Gd, and only the DFT relaxation tells the two apart. The undoped ones are our DFT code's.\nr²SCAN's root mean square force on the melted atoms was 0.32 eV/Å before it relaxed them. The largest force left in a cell has a median of 0.19 eV/Å, and is at most 2.04.", "run_times": ["melt and quench of 2 cells with the learned potential PET-MAD, 64 runs (166 atoms): 2,301 to 6,951 s each on 4 vCPUs (AMD EPYC, Intel Xeon).", "r²SCAN relaxation in VASP, 128 runs (166 atoms): 1,410 to 22,341 s each on 16 vCPUs (AMD EPYC, Intel Xeon).", "HSE06 single point in VASP, 4 runs (166 atoms): 1,555 to 2,785 s each on 16 vCPUs (AMD EPYC, Intel Xeon)."]}